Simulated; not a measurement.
{"material": "amorphous SiO₂/largely crystalline HfO₂ with an oxide layer of Ti", "family": "dipole layers between amorphous silica and largely crystalline hafnia", "design": {"dopant": "Ti", "codopant": null, "share": 50}, "added_cations_1e14_per_cm2": {"Ti": 7.26}, "method": "Learned potentials made this structure. NEP89 quenched the two films, and PET-MAD relaxed them, and then, with every mass set to 25 u, melted the middle of the stack at 5000 K, held it at 3200 K for 4.5 ps, cooled it to 1400 K in 9 ps and then to 100 K, and relaxed it. r²SCAN at 500 eV (PAW, Γ point, dipole correction) then relaxed it for up to 12 steps, towards 0.12 eV/Å. Atoms tagged 0 stayed where the potentials put them, and those tagged 2 moved as one body. The undoped stacks' and crystalline oxides' values were calculated beforehand in the DFT code, with the same PAW files. A threshold shift is the vacuum step of a blank, which is the same stack with a layer of HfO₂, less this stack's.", "check_against_measurements": "This method missed its check: for six elements, differences between mean shifts were 0.32 V off, where 0.25 was allowed and predicting no change gives 0.44. That supports a large change's direction, and not its size. The other quantities are unchecked. Measured with Ti alone, in other stacks: about +0.25 V for 1 nm of its oxide (Maeng et al., Applied Physics Letters 96, 082905, 2010).", "limits": "There is no silicon channel, gate metal or fixed charge, and the layer was put at the interface by hand. The potentials have no explicit long-range electrostatics. PET-MAD's energies favour large dipoles more than r²SCAN's do, so it probably exaggerates differences between layers. The slab's free faces can set its gap. The melt's height is fixed by an assumed volume for each oxide, which the added thickness mostly repeats.", "note": "This is one small glass. Its step scatters from glass to glass by 0.6 to 1.2 V, depending on the layer, so only the mean of many is a prediction. A state's shares are as the DFT code divides it among the atoms, and another division would give other shares.", "zero_of_the_shifts": "The blank only adds HfO₂ to HfO₂, which should shift nothing, yet its vacuum step lies 0.26 ± 0.05 V from that of the stack with no layer, for an unknown cause. So the zero of these shifts is unsure by about that much, and those from the blank were mostly more negative than the measured ones. This layer's mean shift is negative from the blank and positive from the stack with no layer, so the calculation doesn't show which way it moves a threshold.", "threshold_shift_of_all_cells_V": {"mean": -0.029, "standard_error": 0.062, "cells": 127, "mean_from_the_stack_with_no_layer": 0.234}, "r2SCAN": {"vacuum_step_hafnia_less_silica_eV": -0.377, "slab_gap_eV": 2.64, "highest_filled_state_shares": {"Si": 0.0, "O": 0.93, "Hf": 0.05, "Ti": 0.02}, "lowest_empty_state_shares": {"Si": 0.01, "O": 0.18, "Hf": 0.01, "Ti": 0.81}, "threshold_shift_V": -1.228, "largest_force_left_eV_per_angstrom": 0.118, "dopants": {"Ti": {"effective_coordination_number": 4.12, "oxygen_bond_angstrom": 1.859, "share_of_its_oxygens_on_Si": 0.38, "share_of_its_oxygens_on_Hf": 0.59}}, "Si_O_Si_bridges": 42, "oxygens_on_one_Si": 13, "O_O_bonds": 0}, "structure_from_the_learned_potentials": {"cell_angstrom": [10.5, 10.5, 29.0], "elements": "Si Si O O Si O O Si O Si Si Si O O O O Si Si O O O O Si O O O O O Si O Si O O O O O Si O Si O Si O O O O O O O O O Si O Si Si Si Si O Si O O O O O Si Si O O O O O O Si O Hf O Hf O O O O O O O O O Hf O Hf Hf O O O O O O Hf Hf O Hf Hf O O O O O O Hf Hf O Hf Hf Hf O O Hf O Hf O O Hf O Hf O O Hf Hf O Hf O O O O O O Hf O O O O Hf O Hf O O O O Ti Ti Ti O Ti Ti O O O O Ti Ti Ti O O O O O O O O O", "tags": "011000010001101000101101010110100101011010111000000101110001111011010101222121111121211212211212111121122221112122212222222212112221112211221111111111111111111111111111", "positions_angstrom": [[4.136, 7.156, 6.387], [7.811, 10.492, 12.433], [7.479, 3.212, 11.234], [8.192, 3.64, 8.706], [0.783, 10.255, 6.039], [3.46, 0.611, 9.071], [5.888, 6.121, 8.606], [3.831, 6.304, 11.65], [10.328, 5.417, 7.984], [1.398, 2.364, 6.533], [1.23, 7.497, 5.958], [8.193, 6.33, 16.27], [8.34, 9.716, 11.081], [1.045, 3.868, 6.109], [2.539, 2.693, 10.146], [9.166, 0.664, 8.904], [3.33, 0.616, 7.464], [4.938, 7.411, 9.003], [5.019, 4.663, 15.374], [4.761, 0.127, 6.925], [5.489, 3.225, 13.078], [7.956, 5.227, 13.294], [5.347, 4.935, 7.584], [2.697, 0.455, 11.811], [4.253, 4.158, 8.493], [7.115, 9.572, 13.589], [7.31, 9.97, 7.14], [1.06, 6.465, 10.123], [9.199, 8.382, 10.842], [4.71, 5.647, 6.268], [8.654, 3.645, 10.238], [0.608, 2.029, 7.914], [0.932, 1.259, 5.404], [0.963, 0.597, 10.095], [3.703, 7.352, 7.946], [3.459, 4.942, 10.846], [5.804, 9.42, 7.208], [5.041, 2.711, 10.563], [8.901, 5.859, 12.192], [8.168, 1.87, 6.759], [10.432, 1.549, 9.3], [9.794, 10.191, 6.636], [9.311, 0.639, 12.912], [6.6, 0.977, 11.97], [2.488, 7.1, 12.151], [0.265, 6.257, 5.515], [1.03, 7.616, 7.588], [5.348, 8.243, 6.14], [2.071, 10.156, 7.058], [5.714, 8.797, 8.712], [7.937, 3.423, 7.132], [9.967, 2.701, 10.32], [8.584, 0.428, 7.382], [2.519, 1.07, 10.319], [3.846, 3.649, 9.98], [0.984, 7.018, 11.663], [6.418, 3.913, 6.955], [10.377, 4.962, 6.422], [2.784, 7.264, 5.53], [4.559, 7.296, 10.574], [0.227, 8.529, 11.605], [9.071, 5.091, 10.774], [10.09, 3.499, 13.97], [0.256, 6.779, 8.753], [6.122, 2.505, 11.745], [8.375, 7.317, 11.737], [2.973, 2.084, 6.834], [9.545, 7.798, 9.35], [0.846, 8.879, 5.188], [0.004, 6.108, 12.639], [8.918, 4.305, 6.177], [9.65, 1.865, 14.106], [3.71, 0.32, 23.748], [10.33, 7.317, 22.284], [6.196, 2.068, 21.984], [8.873, 5.605, 19.593], [6.194, 5.567, 21.992], [4.868, 7.36, 20.186], [6.398, 2.675, 16.03], [7.637, 3.907, 19.046], [3.85, 4.252, 17.931], [3.222, 2.62, 14.891], [0.945, 9.066, 21.992], [2.401, 0.408, 19.801], [0.943, 5.568, 21.998], [6.871, 3.982, 14.45], [10.136, 0.274, 20.111], [2.417, 2.068, 23.376], [6.225, 0.192, 18.562], [8.959, 3.816, 23.753], [8.92, 2.073, 21.789], [1.727, 0.224, 16.227], [10.132, 7.362, 20.06], [3.672, 2.075, 21.792], [7.574, 0.408, 20.047], [10.33, 3.818, 22.281], [3.634, 2.22, 19.556], [5.639, 5.883, 18.324], [0.93, 3.702, 18.459], [8.692, 2.133, 19.617], [6.195, 9.067, 21.989], [10.28, 9.138, 18.147], [10.007, 3.847, 20.117], [3.671, 9.066, 21.796], [3.708, 3.817, 23.751], [8.917, 5.567, 21.796], [2.416, 5.566, 23.381], [3.569, 9.051, 19.644], [2.485, 7.034, 19.359], [8.887, 9.104, 19.715], [2.416, 9.066, 23.38], [1.016, 0.328, 18.392], [8.959, 0.32, 23.743], [8.957, 7.317, 23.754], [7.665, 9.066, 23.377], [10.282, 2.053, 18.341], [10.333, 0.318, 22.276], [6.518, 3.816, 23.802], [3.667, 5.567, 21.794], [7.667, 2.068, 23.373], [3.707, 7.317, 23.749], [5.083, 0.318, 22.278], [6.52, 0.319, 23.802], [1.267, 3.816, 23.808], [3.866, 5.46, 19.582], [7.665, 5.566, 23.379], [7.952, 2.274, 14.162], [5.824, 3.91, 17.623], [1.27, 0.318, 23.802], [1.267, 7.32, 23.812], [6.517, 7.318, 23.805], [1.635, 7.516, 16.226], [4.843, 0.265, 20.127], [7.461, 9.021, 18.324], [5.079, 3.817, 22.277], [8.919, 9.064, 21.794], [4.936, 3.788, 20.205], [1.8, 9.364, 14.004], [0.945, 2.069, 21.989], [5.08, 7.315, 22.278], [5.201, 1.986, 18.252], [0.933, 7.45, 18.172], [8.242, 6.617, 17.87], [2.31, 3.862, 19.874], [5.049, 8.967, 18.296], [2.143, 5.055, 14.299], [1.182, 10.453, 12.838], [0.413, 4.846, 14.862], [6.362, 7.502, 18.835], [9.651, 6.093, 15.56], [7.675, 1.354, 16.028], [6.196, 8.937, 15.1], [0.871, 1.409, 13.943], [4.549, 5.788, 12.98], [7.214, 7.507, 15.636], [2.351, 9.148, 17.974], [3.855, 4.372, 14.118], [2.53, 9.01, 15.838], [1.877, 2.049, 15.796], [6.57, 10.354, 16.178], [0.126, 5.55, 18.259], [7.552, 7.235, 20.171], [9.516, 1.256, 15.639], [4.351, 8.825, 15.337], [0.902, 3.696, 16.266], [7.823, 1.447, 17.819], [7.418, 4.9, 16.205], [2.244, 2.086, 17.816]]}, "structure_after_r2SCAN": {"cell_angstrom": [10.5, 10.5, 29.0], "elements": "Si Si O O Si O O Si O Si Si Si O O O O Si Si O O O O Si O O O O O Si O Si O O O O O Si O Si O Si O O O O O O O O O Si O Si Si Si Si O Si O O O O O Si Si O O O O O O Si O Hf O Hf O O O O O O O O O Hf O Hf Hf O O O O O O Hf Hf O Hf Hf O O O O O O Hf Hf O Hf Hf Hf O O Hf O Hf O O Hf O Hf O O Hf Hf O Hf O O O O O O Hf O O O O Hf O Hf O O O O Ti Ti Ti O Ti Ti O O O O Ti Ti Ti O O O O O O O O O", "tags": "011000010001101000101101010110100101011010111000000101110001111011010101222121111121211212211212111121122221112122212222222212112221112211221111111111111111111111111111", "positions_angstrom": [[4.136, 7.156, 6.387], [8.148, 10.578, 12.427], [7.623, 3.307, 11.218], [8.192, 3.64, 8.706], [0.783, 10.255, 6.039], [3.46, 0.611, 9.071], [5.888, 6.121, 8.606], [4.017, 6.32, 11.642], [10.328, 5.417, 7.984], [1.398, 2.364, 6.533], [1.23, 7.497, 5.958], [8.85, 6.244, 16.199], [8.57, 9.755, 11.076], [1.045, 3.868, 6.109], [2.648, 2.7, 10.218], [9.166, 0.664, 8.904], [3.33, 0.616, 7.464], [4.938, 7.411, 9.003], [5.459, 4.816, 15.154], [4.761, 0.127, 6.925], [5.796, 3.245, 13.062], [8.291, 5.207, 13.304], [5.347, 4.935, 7.584], [2.905, 0.369, 11.731], [4.253, 4.158, 8.493], [7.59, 9.636, 13.63], [7.31, 9.97, 7.14], [1.205, 6.487, 10.038], [9.388, 8.404, 10.885], [4.71, 5.647, 6.268], [8.766, 3.718, 10.195], [0.608, 2.029, 7.914], [0.932, 1.259, 5.404], [1.012, 0.629, 10.109], [3.703, 7.352, 7.946], [3.635, 4.928, 10.894], [5.804, 9.42, 7.208], [5.19, 2.698, 10.563], [9.152, 5.871, 12.169], [8.168, 1.87, 6.759], [10.452, 1.533, 9.302], [9.794, 10.191, 6.636], [9.681, 0.682, 12.819], [6.895, 1.019, 11.972], [2.671, 7.098, 12.12], [0.265, 6.257, 5.515], [1.03, 7.616, 7.588], [5.348, 8.243, 6.14], [2.071, 10.156, 7.058], [5.714, 8.797, 8.712], [7.937, 3.423, 7.132], [10.047, 2.742, 10.276], [8.584, 0.428, 7.382], [2.572, 1.078, 10.328], [3.964, 3.632, 10.011], [1.192, 7.008, 11.585], [6.418, 3.913, 6.955], [10.377, 4.962, 6.422], [2.784, 7.264, 5.53], [4.64, 7.354, 10.564], [0.449, 8.524, 11.576], [9.201, 5.171, 10.696], [10.583, 3.452, 13.802], [0.256, 6.779, 8.753], [6.326, 2.516, 11.711], [8.606, 7.353, 11.821], [2.973, 2.084, 6.834], [9.607, 7.802, 9.378], [0.846, 8.879, 5.188], [0.26, 6.064, 12.536], [8.918, 4.305, 6.177], [10.104, 1.871, 14.003], [4.763, 0.257, 23.633], [11.383, 7.255, 22.17], [7.249, 2.006, 21.87], [9.857, 5.58, 19.515], [7.247, 5.505, 21.877], [5.873, 7.312, 20.086], [6.841, 2.683, 16.009], [8.622, 3.909, 19.108], [4.839, 4.122, 17.897], [3.717, 2.602, 14.687], [1.998, 9.004, 21.877], [3.433, 0.38, 19.646], [1.995, 5.506, 21.883], [7.229, 3.979, 14.466], [11.172, 0.214, 20.017], [3.47, 2.006, 23.262], [7.16, 0.103, 18.493], [10.012, 3.754, 23.638], [9.972, 2.011, 21.674], [2.371, 0.171, 16.138], [11.145, 7.313, 19.947], [4.725, 2.013, 21.678], [8.624, 0.347, 19.887], [11.383, 3.755, 22.167], [4.5, 2.215, 19.463], [6.562, 5.796, 18.272], [1.81, 3.657, 18.338], [9.652, 2.099, 19.533], [7.248, 9.004, 21.874], [11.217, 9.087, 18.051], [11.014, 3.79, 19.999], [4.724, 9.003, 21.681], [4.761, 3.755, 23.636], [9.97, 5.504, 21.681], [3.469, 5.504, 23.266], [4.562, 8.977, 19.523], [3.481, 7.004, 19.244], [9.855, 9.06, 19.612], [3.469, 9.004, 23.265], [1.954, 0.279, 18.308], [10.012, 0.258, 23.628], [10.01, 7.255, 23.64], [8.718, 9.004, 23.262], [11.15, 1.972, 18.202], [11.386, 0.256, 22.161], [7.57, 3.754, 23.687], [4.72, 5.504, 21.68], [8.72, 2.006, 23.258], [4.76, 7.254, 23.635], [6.136, 0.256, 22.163], [7.573, 0.257, 23.688], [2.32, 3.754, 23.694], [4.826, 5.424, 19.488], [8.718, 5.504, 23.265], [8.396, 2.303, 14.124], [6.834, 3.74, 17.83], [2.323, 0.256, 23.688], [2.32, 7.257, 23.697], [7.57, 7.256, 23.69], [2.401, 7.456, 16.132], [5.894, 0.053, 20.064], [8.426, 8.961, 18.222], [6.132, 3.755, 22.162], [9.972, 9.001, 21.679], [5.956, 3.73, 20.072], [2.295, 9.289, 13.962], [1.998, 2.007, 21.874], [6.133, 7.253, 22.164], [6.025, 1.822, 18.257], [1.876, 7.409, 18.117], [9.079, 6.5, 17.785], [3.232, 3.858, 19.746], [5.998, 8.848, 18.136], [2.562, 5.062, 14.098], [1.517, 10.325, 12.849], [0.934, 4.746, 14.755], [7.333, 7.423, 18.73], [10.259, 6.051, 15.417], [8.224, 1.432, 15.965], [6.84, 8.923, 15.166], [1.305, 1.319, 13.875], [4.907, 5.886, 12.871], [7.849, 7.447, 15.652], [3.274, 9.109, 17.842], [4.312, 4.406, 13.958], [3.204, 8.975, 15.733], [2.476, 2.0, 15.687], [7.257, 10.362, 16.231], [1.054, 5.521, 18.124], [8.561, 7.213, 20.075], [10.015, 1.264, 15.534], [5.024, 8.833, 15.247], [1.509, 3.616, 16.148], [8.51, 1.683, 17.748], [8.062, 4.81, 16.166], [3.077, 2.078, 17.659]]}, "run_times": ["melt and quench of 2 cells with the learned potential PET-MAD, 64 runs (168 atoms): 2,288 to 5,323 s each on 4 vCPUs (AMD EPYC, Intel Xeon).", "r²SCAN relaxation, 128 runs (168 atoms): 71 to 881 s each on 16 vCPUs (AMD EPYC, Intel Xeon).", "HSE06 single point, 4 runs (168 atoms): 429 to 846 s each on 16 vCPUs (AMD EPYC, Intel Xeon)."]}